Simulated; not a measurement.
{"formula": "CuV2S4", "space_group": "Fd-3m", "property": "surface energy and work function", "of": {"face": "(3 1 1)", "terminations": ["2 S (out of 3 S), with S at 0.12 Å beneath it as cut", "S (out of 3 S), with V at 0.69 Å beneath it as cut"]}, "method": {"name": "r²SCAN on a slab", "program": "dft", "known_error": "In our r²SCAN tests on four faces of Fe and Ni, work functions were 0.25 to 1.0 eV too low, and Fe's mean surface energy matched measurement; other magnets' are untested."}, "notes": ["The slab was started in the crystal's magnetic order, and no other was tried at the face.", "The surface stress is rough: in our test on one face of a metal, it went from 0.8 to 1.9 N/m with the mesh and the thickness.", "The moments are sizes, for each element's outermost atoms, however deep those lie. Each is within a sphere whose radius is about 0.4 of its atom's shortest bond, so a change in that bond at the face changes the value by that alone.", "The cut shares one plane's atoms unevenly between the two sides, and a face that ends in a whole plane can have very different values.", "The cut breaks 9.9 V–S (2.41 Å) and 3.7 Cu–S (2.23 Å) bonds per nm², for the two new faces together.", "The slab's two sides differ, so its energy and stress are their means, and any pair of numbers is in the order of the terminations.", "The slab is bare and stoichiometric. A learned potential (PET-OMat) chose its cut and starting positions, from which r²SCAN relaxed it, with its middle held. A reconstruction may have been missed, and no other thickness was tried.", "The remaining notes are on the crystal's structure and ground state.", "A real form can lie above another if it is made at high pressure or temperature. DFT can also misrank two forms, as r²SCAN puts rutile above anatase, and hcp Co above bcc.", "Without a U, r²SCAN can turn an insulating sulfide or selenide with moments into a metal, as r²SCAN did GaV₄S₈ in our tests, though most such metals had no gap in HSE06 either.", "r²SCAN can give a metal moments that are too large, or that the real one lacks, and can choose the wrong order."], "caution": "Some of these results are doubtful; see the notes after them.", "values": {"mean_surface_energy_J_per_m2": 0.58, "work_function_eV": [5.51, 5.6], "mean_tensile_surface_stress_averaged_over_directions_N_per_m": 0.5, "outer_atoms_move_out_from_slab_middle_A": [{"S": {"least": 0.11, "greatest": 0.21}}, {"S": 0.02}], "moment_within_spheres_of_topmost_atoms_μB": [{"V": {"least": 0.55, "greatest": 1.38}}, {"V": 0.74}], "their_moment_within_spheres_in_the_crystal_μB": [{"V": 1.47}, {"V": 1.47}]}, "structure": {"origin_choice": 2, "cell": {"a": 9.857}, "sites": [["Cu", "8a", 0.125, 0.125, 0.125], ["V", "16d", 0.5, 0.5, 0.5], ["S", "32e", 0.2557, 0.2557, 0.2557]], "relaxed_in": "r²SCAN", "starting_structure": "a calculated one from the Materials Project", "slab": {"atoms": 56, "thickness_A": 11.9, "surface_cell": {"a": 6.97, "b": 12.07, "gamma": 106.8}}}, "ground_state": {"method": "r²SCAN", "program": "dft", "energy_above_hull_meV_per_atom": 20, "magnetic_order": "ferromagnetic"}, "notes_on_the_results": {"notes": ["Relaxed in a learned potential, the crystal itself gains a little by distorting, which may have lowered this surface energy by up to 0.03 J/m².", "Another cut of this face gives 0.7 J/m², as the mean of its two sides.", "The remaining notes are on the crystal's structure and ground state.", "Another structure of this formula, one from the Materials Project in space group F-43m, lies 7 meV per atom below the crystal.", "The V ions lie on a symmetry axis and, by a rough count from the net moment, may have their d level partly filled, and no run started from a Jahn–Teller distortion that alternates from ion to ion. So r²SCAN could have missed a gap that needs such a distortion, or an order of the orbitals or charges."]}, "run_times": {"this_property": ["The learned potential PET-OMat, first guess at the structure, which DFT may not use (14 atoms): 10 s on 4 vCPUs (AMD EPYC).", "The learned potential PET-OMat, screening and relaxations of candidate slabs, 5 runs: from 85 s (at most 96 atoms, 1 face) to 4.8 min (at most 96 atoms, 7 faces) on 16 vCPUs (AMD EPYC), summing to 15 min.", "r²SCAN relaxation in a fixed cell, 5 runs (spin-polarised, cell with vacuum): from 72 s (28 atoms, 36 k-points, 6 steps) to 7.0 min (56 atoms, 18 k-points, 6 steps) on 16 vCPUs (AMD EPYC), summing to 22 min.", "r²SCAN single point, 10 runs (spin-polarised): from 52 s (28 atoms, 64 k-points, cell with vacuum) to 7.8 min (56 atoms, 40 k-points, cell with vacuum) on 16 vCPUs (AMD EPYC), summing to 31 min.", "Together these used 18 vCPU-hours.", "These runs were for 5 cuts of its faces together."]}}